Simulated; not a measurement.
{"formula": "Er2Mn2O7", "space_group": "Fd-3m", "property": "effective masses", "method": {"name": "r²SCAN+U without spin–orbit coupling or phonons, as the bare bands' conductivity masses, averaged over each edge's carriers at 300 K", "program": "Our DFT code and BoltzTraP2 26.3.1", "known_error": "We have no test on magnets, whose masses depend strongly on the functional and the U."}, "notes": ["The distance to the next band is the least at one k-point, among the states within 0.1 eV of the edge.", "A density-of-states mass is that of one band with both spins which would hold as many carriers.", "Real 4f levels, which are left out, can lie within the gap, and then take the place of a band edge.", "The moments are held in their order, which a real crystal may have lost at 300 K. Another order, even of nearly the same energy, can halve or double a heavy mass.", "These masses can depend strongly on the U, and with the same U two codes differed by a quarter in one of our tests. Real carriers in such a crystal may hop as small polarons, which are left out.", "The remaining notes are on the crystal's structure and ground state.", "Er is calculated as trivalent, with its 4f electrons held in the core, so their moment and levels are left out. Its PAW file is pslibrary's, regenerated with an added f projector that was set by agreement with VASP.", "In our tests on oxides, the gap in r²SCAN with a U missed measured ones by 0.5 eV on average, and was about as often too wide as too narrow.", "r²SCAN+U can choose the wrong magnetic order, or give one to a crystal that really has none."], "caution": "Some of these results are doubtful; see the notes after them.", "values": {"electron_mass_mₑ": 1.0, "electron_density_of_states_mass_mₑ": 1.0, "effective_density_of_conduction_states_at_300_K_per_cm3": 2.6e+19, "conduction_bottom_at": "Γ", "distance_to_the_next_conduction_band_of_its_spin_eV": 0.0, "distance_to_the_conduction_bottom_of_the_other_spin_eV": 1.26, "hole_mass_mₑ": 1.7, "hole_density_of_states_mass_mₑ": 4.5, "effective_density_of_valence_states_at_300_K_per_cm3": 2.4e+20, "valence_top_at": "X", "distance_to_the_next_valence_band_of_its_spin_eV": 0.0, "distance_to_the_valence_top_of_the_other_spin_eV": 0.01}, "structure": {"origin_choice": 2, "cell": {"a": 9.847}, "sites": [["Er", "16c", 0, 0, 0], ["Mn", "16d", 0.5, 0.5, 0.5], ["O", "8a", 0.125, 0.125, 0.125], ["O", "48f", 0.4202, 0.125, 0.125]], "relaxed_in": "r²SCAN+U (U = 1.7 eV on Mn)", "starting_structure": "a measured one from the Crystallography Open Database"}, "ground_state": {"method": "r²SCAN+U", "program": "our DFT code", "energy_above_hull_meV_per_atom": 0, "magnetic_order_without_4f_moments": "ferromagnetic"}, "notes_on_the_results": {"notes": ["Two bands of one spin meet at the conduction bottom.", "Two bands of one spin meet at the valence top.", "HSE06 puts the valence top at Γ, so the holes' masses may differ from these."]}, "run_times": {"this_property": ["Our DFT code, r²SCAN+U single point with band energies, 6 runs (22 atoms, 6×6×6 k-mesh, spin-polarised): from 11 s (bands at 11 k-points) to 41 s (bands at 320 k-points) on 16 vCPUs (AMD EPYC), summing to 2.6 min.", "Our DFT code, r²SCAN+U single point with band energies (22 atoms, 6×6×6 k-mesh, bands at 1 k-point, spin-polarised): 23 s on 4 vCPUs (AMD EPYC).", "BoltzTraP2, band interpolation and Boltzmann transport (22 atoms, 11 bands, 221 irreducible k-points): 13 s on 4 vCPUs (AMD EPYC).", "Together these used 43 vCPU-minutes."]}}